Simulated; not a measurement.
{"material": "P4/nmm LaOCl(001) on monolayer InSe", "what": "A dielectric film's permittivity, and the inverse capacitance of its ideal interface, calculated in r²SCAN+rVV10", "check_against_measurements": "The interface capacitance from this method failed its check against measurements, so it is only an ideal, abrupt interface's and shouldn't be taken for a real device's. On six measured capacitors it did worse than guessing, being about 60 m²/F too low for two of amorphous Al₂O₃, for which sapphire stood in, and from 7 too low to 9 too high for the others. The permittivities were far better than guessing, but also missed the bars that were set beforehand: the static one through a few crystals with soft modes, and the electronic one narrowly.", "cell": {"method": "Both lattices are from r²SCAN+rVV10 in VASP, and the channel is strained to fit the film. This is the pair's smallest fit, whose faces needn't be those that would grow. The learned potential PET-MAD, with D3's dispersion, relaxed 32 placings and chose the endings and how the two lie, on a thicker channel that was then cut to one layer. r²SCAN+rVV10 in our DFT code then relaxed the stack to 0.01 eV/Å, within any symmetry that it nearly had, and with the channel's furthest plane of atoms held where that potential left it. The DFT runs have no spin. It wasn't searched for unstable modes, and nothing tests whether the two would react.", "film": {"bulk_lattice_lengths_A": [4.099, 4.099, 6.889], "atoms": 150, "thickness_between_outer_atoms_A": 32.8, "plane_at_the_interface_before_relaxing": "5 Cl"}, "channel": {"bulk_lattice_lengths_A": [4.026, 4.026, 16.891], "atoms": 24, "thickness_between_outer_atoms_A": 5.4, "plane_at_the_interface_before_relaxing": "6 Se", "strain_in_the_plane": "+1.8% and −2.0%"}, "shortest_distance_across": "3.53 Å, from the channel's Se to the film's Cl"}, "definitions": "The permittivity is along the film's normal. For a film of thickness t, 1/C per area is t/(ε ε₀) plus this one interface's inverse capacitance, and a capacitor's other interface adds its own. t counts from where the film would begin if all its atoms had the density of its middle, and each Å by which that plane is moved into the film adds 11.29/ε m²/F. A negative value only means that the film acts thinner than t. The added oxide thickness is the same quantity in Å of SiO₂. The channel's quantum capacitance is left out, and is a further term in series, which can be far larger. Here t counts from 2.39 Å above the channel's highest atom. Our DFT code's own output counts t from the input's dielectric_boundary, midway between the two sides, so it prints another value.", "with_relaxed_ions": {"method": "r²SCAN+rVV10, on 6×2 k-points with 0.026 eV of Fermi–Dirac smearing. A charged sheet over the film draws in 3×10¹² electrons per cm², and the values come from a straight line through the potential's change in the film. The ions relax in its field, at 0 K, with the film free along its normal and in shear but clamped in its plane. Constant forces cancel those that the first relaxation left.", "program": "Our DFT code (PAW, 500 eV)", "known_error": "The permittivity was a median of 4% from measurements at room temperature, on 39 crystals, but four of the five measured above 30 came out 18 to 110% too high. The inverse capacitance failed its check, and in trials on about 40 stacks a thicker film, a tighter relaxation or an electrode's finer k-mesh moved it by up to 0.8 m²/F, but for one that then fell into another structure.", "errors_from_the_lines_bend_and_any_leak_alone": {"permittivity": 0.03, "inverse_capacitance_m2_per_F": 0.06}, "static_permittivity": 10.5, "inverse_interface_capacitance_m2_per_F": 11.7, "added_oxide_thickness_A": 4.1}, "with_frozen_ions": {"method": "r²SCAN+rVV10, on 6×2 k-points with 0.026 eV of Fermi–Dirac smearing. A charged sheet over the film draws in 3×10¹² electrons per cm², and the values come from a straight line through the potential's change in the film. The ions are frozen.", "program": "Our DFT code (PAW, 500 eV)", "known_error": "The permittivity was 5% too high on average, against 36 measured crystals. This inverse capacitance wasn't compared with measurements. A k-mesh twice as fine moved it by up to 0.3 m²/F on ten electrodes. VASP repeated it within 0.5 on five of the six stacks that had a value in both codes.", "errors_from_the_lines_bend_and_any_leak_alone": {"permittivity": 0.002, "inverse_capacitance_m2_per_F": 0.03}, "electronic_permittivity": 3.95, "inverse_interface_capacitance_m2_per_F": 13.1, "added_oxide_thickness_A": 4.5}, "bulk_crystal": {"method": "The dielectric response of the film's bulk crystal in r²SCAN+rVV10, along the film's normal, at 0 K and in a fixed cell", "program": "our DFT code", "known_error": "Against measurements, the electronic value was 5% too high on average (41 crystals). The static one was a median of 5% off (43), but up to 60% too high where a mode is soft, and over three times too high in rutile.", "pressure_at_this_lattice_GPa": 0.2, "static_permittivity": 10.5, "electronic_permittivity": 3.95}, "structure": {"about": "As relaxed above. The first 150 atoms are the film's.", "cell_in_the_plane_A": [[4.099, 0.0], [0.0, 20.496]], "symbols": "Cl La O O La Cl Cl La O O La Cl Cl La O O La Cl Cl La O O La Cl Cl La O O La Cl Cl La O O La Cl Cl La O O La Cl Cl La O O La Cl Cl La O O La Cl Cl La O O La Cl Cl La O O La Cl Cl La O O La Cl Cl La O O La Cl Cl La O O La Cl Cl La O O La Cl Cl La O O La Cl Cl La O O La Cl Cl La O O La Cl Cl La O O La Cl Cl La O O La Cl Cl La O O La Cl Cl La O O La Cl Cl La O O La Cl Cl La O O La Cl Cl La O O La Cl Se In In Se Se In In Se Se In In Se Se In In Se Se In In Se Se In In Se", "positions_A": "2.07 0.00 47.41; 0.02 2.05 46.02; 0.02 0.00 44.80; 2.07 2.05 44.80; 2.07 0.00 43.59; 0.02 2.05 42.26; 2.07 0.00 40.45; 0.02 2.05 39.11; 0.02 0.00 37.90; 2.07 2.05 37.90; 2.07 0.00 36.69; 0.02 2.05 35.36; 2.07 0.00 33.54; 0.02 2.05 32.21; 0.02 0.00 31.00; 2.07 2.05 31.00; 2.07 0.00 29.78; 0.02 2.05 28.45; 2.07 0.00 26.64; 0.02 2.05 25.31; 0.02 0.00 24.09; 2.07 2.05 24.09; 2.07 0.00 22.88; 0.02 2.05 21.55; 2.07 0.00 19.74; 0.03 2.05 18.41; 0.02 0.00 17.20; 2.08 2.05 17.20; 2.07 0.00 15.99; 0.10 2.06 14.61; 2.07 4.10 47.41; 0.02 6.14 46.02; 0.02 4.10 44.80; 2.07 6.14 44.80; 2.07 4.10 43.59; 0.02 6.14 42.26; 2.07 4.10 40.45; 0.02 6.14 39.11; 0.02 4.09 37.90; 2.07 6.14 37.90; 2.07 4.09 36.69; 0.02 6.14 35.36; 2.07 4.09 33.54; 0.02 6.14 32.21; 0.02 4.09 31.00; 2.07 6.14 31.00; 2.07 4.09 29.78; 0.02 6.14 28.45; 2.07 4.09 26.64; 0.02 6.14 25.31; 0.02 4.10 24.09; 2.07 6.14 24.09; 2.07 4.10 22.88; 0.02 6.15 21.55; 2.07 4.10 19.74; 4.12 6.15 18.40; 0.03 4.10 17.19; 2.07 6.15 17.19; 2.08 4.10 15.98; 4.07 6.17 14.59; 2.07 8.19 47.41; 0.02 10.24 46.02; 0.02 8.19 44.80; 2.07 10.24 44.80; 2.07 8.19 43.59; 0.02 10.24 42.26; 2.07 8.19 40.45; 0.02 10.24 39.11; 0.02 8.19 37.90; 2.07 10.24 37.90; 2.07 8.19 36.69; 0.02 10.24 35.36; 2.07 8.19 33.54; 0.02 10.24 32.21; 0.02 8.19 31.00; 2.07 10.24 31.00; 2.07 8.19 29.78; 0.02 10.24 28.45; 2.07 8.19 26.64; 0.02 10.24 25.31; 0.02 8.19 24.10; 2.07 10.24 24.10; 2.07 8.19 22.88; 0.02 10.24 21.55; 2.07 8.20 19.74; 0.02 10.24 18.40; 0.02 8.20 17.19; 2.07 10.24 17.18; 2.07 8.20 15.97; 0.03 10.24 14.58; 2.07 12.29 47.41; 0.02 14.34 46.02; 0.02 12.29 44.80; 2.07 14.34 44.80; 2.07 12.29 43.59; 0.02 14.34 42.26; 2.07 12.29 40.45; 0.02 14.34 39.11; 0.02 12.29 37.90; 2.07 14.34 37.90; 2.07 12.29 36.69; 0.02 14.34 35.36; 2.07 12.29 33.54; 0.02 14.34 32.21; 0.02 12.29 31.00; 2.07 14.34 31.00; 2.07 12.29 29.78; 0.02 14.34 28.45; 2.07 12.29 26.64; 0.02 14.34 25.31; 0.02 12.29 24.10; 2.07 14.34 24.09; 2.07 12.29 22.88; 0.02 14.34 21.55; 2.07 12.29 19.73; 0.03 14.33 18.40; 0.03 12.29 17.19; 2.08 14.34 17.19; 2.08 12.29 15.97; 0.07 14.32 14.59; 2.07 16.39 47.41; 0.02 18.44 46.02; 0.02 16.39 44.80; 2.07 18.44 44.80; 2.07 16.39 43.59; 0.02 18.44 42.26; 2.07 16.39 40.45; 0.02 18.44 39.11; 0.02 16.39 37.90; 2.07 18.44 37.90; 2.07 16.39 36.69; 0.02 18.44 35.36; 2.07 16.39 33.54; 0.02 18.44 32.21; 0.02 16.39 31.00; 2.07 18.44 31.00; 2.07 16.39 29.78; 0.02 18.44 28.45; 2.07 16.39 26.64; 0.02 18.44 25.31; 0.02 16.39 24.09; 2.07 18.44 24.09; 2.07 16.39 22.88; 0.02 18.44 21.55; 2.07 16.39 19.74; 4.12 18.44 18.41; 0.02 16.38 17.19; 2.06 18.44 17.20; 2.07 16.39 15.98; 4.05 18.43 14.61; 3.08 8.58 6.00; 1.03 9.69 7.28; 1.02 9.69 10.09; 3.06 8.56 11.35; 1.03 5.17 6.00; 3.08 6.27 7.27; 3.10 6.26 10.07; 1.05 5.13 11.32; 3.08 1.75 6.00; 1.03 2.85 7.26; 1.01 2.84 10.03; 3.05 1.74 11.29; 1.03 18.83 6.00; 3.08 19.94 7.25; 3.10 19.93 10.02; 1.06 18.85 11.29; 3.08 15.41 6.00; 1.03 16.52 7.26; 1.01 16.53 10.04; 3.06 15.44 11.32; 1.03 12.00 6.00; 3.08 13.11 7.28; 3.09 13.12 10.08; 1.05 12.01 11.35"}, "run_times": ["structure search with the learned potential PET-MAD and D3 (198 atoms): 197 s on 16 vCPUs (AMD EPYC).", "r²SCAN+rVV10 relaxation of the stack in our DFT code (174 atoms): 985 s on 32 vCPUs (AMD EPYC).", "r²SCAN+rVV10 gating of the stack with frozen ions in our DFT code (174 atoms): 583 s on 60 vCPUs (AMD EPYC).", "r²SCAN+rVV10 gating of the stack with relaxed ions in our DFT code (174 atoms): 9,368 s on 60 vCPUs (Intel Xeon).", "r²SCAN+rVV10 dielectric response of the bulk crystal in our DFT code (6 atoms): 34 s on 16 vCPUs (AMD EPYC)."]}